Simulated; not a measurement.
{"subject": "A step of wet etching: the In–N bond of In(OH)₂(H₂O)–NH₂, attacked in water by HCl, with 3 further water molecules", "context": "The cluster is a free molecule that stands for one site of InN, with no lattice to hold it. A metal starts with at most four neighbours here, fewer than it has in many solids, and so may react far more easily than its film. Its levels include its uptake of water, which is taken to be fast, so they aren't like for like with a nonmetal's. It can take up only the case's own few waters, which it shares with any second metal, so it may still have too few. The etchant is met in hydrochloric acid and the SC-2 clean. Clusters and etchants are crossed systematically, so this needn't be a workable etch, and one step's rate isn't a film's etch rate.", "cluster_smiles": "[OH][In:1]([OH])(<-[OH2])[NH2:2]", "etchant_smiles": "[ClH:3]", "numbered_atoms": "1 is the centre, 2 leaves it, and 3 or an atom like it attacks. Protons on N, O, S and halogens are free to move, so the names are of the starting forms.", "total_charge": 0, "method": {"search": "A learned potential (OrbMol-v2), with a correction for the solvent that we fitted to DFT, searched at random for the complexes, intermediates and saddles, with protons passing directly or by way of the other molecules. It kept only paths on which the named etchant breaks the named bond, though a water may bind the centre too, and which leave the cluster's other bonds whole. So an attack by another of the molecules, on another bond or on a capping group may be faster. Most of that search ran on a quicker network that we taught to copy the potential, which then refined the lowest. A second search tried more of the waters on each metal, and other ways of sharing them and their protons, at the minima and saddles of the likelier paths, and a third did so again at those that then seemed to decide the barrier. DFT converged those that seemed clearly lower, and ωB97M-V chose among them. B3LYP-D4 binds each of a metal's ligands about 10 kJ/mol more weakly than ωB97M-V. That, and its liking for H₃O⁺, were then allowed for in choosing those forms, the paths and the side wells. All structures are closed shells, so no path by way of radicals, or of the solid's own electrons and holes, was searched.", "structures_and_vibrations": "B3LYP-D4 in PySCF, in a C-PCM continuum of water with SMD's radii (but at least 2 Å for metals), then converged the lowest candidates, followed each saddle downhill to both its ends by relaxations in short steps, and gave the vibrations, by differences of its forces. Its basis is def2-SVP on H to F, and def2-TZVP on heavier atoms without the main groups' f functions, with diffuse functions on N, chalcogens and halogens. Every structure, vibration and energy here is from DFT or beyond. ", "energies": "Final energies are single points by PySCF, in the def2-TZVPD basis with density fitting, in SMD's continuum of water at 25 °C, with SMD18's radii for Br and I and at least 2 Å for each metal. Elements past Kr have def2's scalar-relativistic core potentials, and there is no other relativity, no spin–orbit coupling and no counterpoise correction. The second continuum is C-PCM, with 1.2 times the van der Waals radii (1.32 Å for H, and at least 2.4 Å for metals) and no surface tensions. The values in a vacuum are on the same structures. There most ions with two or more negative charges don't bind their last electrons, which only the basis holds in. CCSD(T) is a composite estimate of its basis limit in a vacuum, with ωB97M-V's solvation energy added: Hartree–Fock in quadruple zeta, MP2's correlation extrapolated from triple and quadruple zeta (both by PySCF), and Psi4's DLPNO-CCSD(T) less its local MP2 in triple zeta, with its normal cut-offs, but for a tight one on pairs and looser ones on triples. The bases are jun-cc-pV(n+d)Z for H, B to F and Al to Cl, cc-pwCVnZ for the d block, and aug-cc-pwCVnZ less its highest diffuse shell for the heavier p block, with core potentials from Cu on. The d block's outer cores and the heavier p block's d shells are correlated, and other cores are frozen. On 14 small reactions of ours, the local approximation was 0.014 eV (0.6% of their mean size) from canonical CCSD(T) on average, and at most 0.04 eV (3%), and bound every complex a little too weakly.", "charges_and_bond_orders": "Charges, Wiberg's bond orders (both in intrinsic atomic orbitals) and frontier levels are ωB97M-V's in SMD. Atoms are numbered by their lines in that point's own structure, and angles are in degrees.", "free_energies": "A free energy adds to each method's energy the zero-point and thermal terms of a rigid rotor and harmonic oscillator, with Grimme's free-rotor entropy for soft modes, at 1 mol/L. Each state is the lowest arrangement that was found for it, with no symmetry number or entropy of conformers, so values are for one bond. Changes of conformer and of hydrogen bonds, the moves of protons away from an intermediate's centre or within the reactants' and products' complexes, and a metal's uptake of water are all taken to be fast.", "barriers_and_rates": "The barrier is the largest rise in free energy along the path, from the separate reactants, their complex, or any intermediate that is reached before that rise's top. B3LYP-D4, with estimated thermal terms, judges which minima off the path are so reached. But where such a minimum seemed deep enough to raise the barrier, and its way in lay within about 30 kJ/mol of that top, ωB97M-V at 25 °C settles it for all methods. Every method's barrier is along the path that is lowest by ωB97M-V, which needn't be its own lowest. Rates are Eyring's, with no tunnelling or recrossing. The continuum is that of pure water at 25 °C at every temperature, which is a rough stand-in for a hot or concentrated bath, and its own entropy is counted in the energy. Bringing molecules together costs a gas's entropy here, so a barrier from the separate reactants probably grows too fast with temperature, by roughly 15 kJ/mol in 100 K, and these rates give no reliable activation energy."}, "known_errors": "These calculations missed their check against measurements, in every method. On 31 measured rates of molecules in water, ωB97M-V's barriers are 13 kJ/mol (17%) off on average, which is over a hundredfold in rate. It orders 49 of 53 clearly different pairs of molecules' rates rightly, but its differences are about as far off as the measured ones are large. Against 19 etch rates of Si, Ge and their compounds, each taken as one site's barrier, it's 27 kJ/mol (30%) off, and orders only 16 of 21 clear pairs rightly, so it doesn't predict selectivities. Its 22 activation energies are 30 kJ/mol (51%) too low on average. No molecule tested an oxidation, fluoride's attack on Si, or any bond of Si or Ge but Si–O, and nothing tested HfO₂, ZrO₂, a low-k film or any III–V compound but AlN. For metals, ωB97M-V's barriers are 15 kJ/mol (29%) too low on average for eight exchanges on dissolved Al and Ga. Against nine etch rates of metals' oxides they are 44 (54%) too low, and order only 8 of 14 clear pairs rightly. In our own tests, three new searches in place of the one, with an earlier and less thorough way of following them up, moved 102 barriers by 4 kJ/mol (6%) on average, 13 of them by over 10, and by at most 26. Converging and vibrating the structures again in a triple-zeta basis on every atom moved 21 smaller cases' barriers by 1.2 kJ/mol (1.4%) on average, and by at most 4. The forces leave out the grid's response. Adding it, on a finer grid, moved 34 structures' free energies by 0.3 kJ/mol on average (0.4% of a typical barrier), and by at most 3.", "separate_reactants": {"about": "The zero of every level is the cluster alone at 1 mol/L, and the etchant together with its waters at 1 mol/L, each in the continuum. That leaves out the coming together of Cl⁻ and H₃O⁺ from a dilute bath, whose free energy is +22 kJ/mol by ωB97M-V at 1 mol/L, from three waters round each. The cluster's form has NH₃(In) and OH(In) in place of the named form's NH₂(In) and OH₂(In), since none was found that is clearly lower by ωB97M-V. Its metal has taken up no more water there, so the other levels include any that it then binds.", "cluster": {"centre": "In2", "centre's_charge": 1.64, "centre's_neighbours": [{"atoms": "In2–N1", "group": "NH₃, which leaves", "length_ang": 2.239, "bond_order": 0.36, "charge": -0.82, "hydrogen_bonds_accepted": 0}, {"atoms": "In2–O3", "group": "OH", "length_ang": 2.061, "bond_order": 0.58, "charge": -1.01, "hydrogen_bonds_accepted": 0, "angle_from_the_leaving_atom": 106}, {"atoms": "In2–O4", "group": "OH", "length_ang": 2.062, "bond_order": 0.59, "charge": -1.01, "hydrogen_bonds_accepted": 0, "angle_from_the_leaving_atom": 98}, {"atoms": "In2–O5", "group": "OH", "length_ang": 2.063, "bond_order": 0.58, "charge": -1.01, "hydrogen_bonds_accepted": 0, "angle_from_the_leaving_atom": 107}], "highest_filled_eV": -10.508, "lowest_empty_eV": 0.161}, "etchant_with_its_waters": {"molecules": "Cl⁻ + H₃O⁺ + 2 H₂O", "highest_filled_eV": -9.665}}, "mechanism": "binding first: the metal takes a new group, beside its waters or in place of one, and the bond breaks afterwards", "lowest_path_found": [{"point": "the reactants' complex", "molecules": "InH₁₁NO₅⁺ + Cl⁻ + H₂O", "free_energy_at_25_C_kJ_per_mol": {"ωB97M-V": -63.5, "PBE0-D3(BJ)": -49.1, "r²SCAN-D4": -61.9, "LC-ωPBE-D3(BJ)": -52.7, "ωB97M-V in C-PCM": -80.4}, "energy_without_thermal_terms_by_ωB97M-V_kJ_per_mol": -132.2, "centre": "In2", "centre's_charge": 1.58, "centre's_neighbours": [{"atoms": "In2–N5", "group": "NH₃, which leaves", "length_ang": 2.255, "bond_order": 0.35, "charge": -0.81, "hydrogen_bonds_accepted": 0}, {"atoms": "In2–O1", "group": "OH₂", "length_ang": 2.298, "bond_order": 0.28, "charge": -0.75, "hydrogen_bonds_accepted": 0, "angle_from_the_leaving_atom": 163}, {"atoms": "In2–O3", "group": "OH₂", "length_ang": 2.345, "bond_order": 0.24, "charge": -0.73, "hydrogen_bonds_accepted": 0, "angle_from_the_leaving_atom": 86}, {"atoms": "In2–O4", "group": "OH", "length_ang": 2.082, "bond_order": 0.56, "charge": -1.01, "hydrogen_bonds_accepted": 0, "angle_from_the_leaving_atom": 95}, {"atoms": "In2–O8", "group": "OH", "length_ang": 2.111, "bond_order": 0.49, "charge": -0.96, "hydrogen_bonds_accepted": 1, "angle_from_the_leaving_atom": 99}, {"atoms": "In2–O9", "group": "OH₂", "length_ang": 2.333, "bond_order": 0.25, "charge": -0.73, "hydrogen_bonds_accepted": 0, "angle_from_the_leaving_atom": 84}]}, {"point": "saddle 1", "what": "Between the two ends of its descents, In2–Cl6 forms.", "unstable_mode_per_cm": "46i", "that_mode_mostly_changes": ["In2–Cl6"], "free_energy_at_25_C_kJ_per_mol": {"ωB97M-V": -46.2, "PBE0-D3(BJ)": -27.1, "r²SCAN-D4": -43.2, "LC-ωPBE-D3(BJ)": -31.2, "ωB97M-V in C-PCM": -67.4}, "energy_without_thermal_terms_by_ωB97M-V_kJ_per_mol": -108.6, "centre": "In2", "centre's_charge": 1.48, "centre's_neighbours": [{"atoms": "In2–N5", "group": "NH₃, which leaves", "length_ang": 2.292, "bond_order": 0.32, "charge": -0.81, "hydrogen_bonds_accepted": 0}, {"atoms": "In2–O1", "group": "OH₂", "length_ang": 2.468, "bond_order": 0.19, "charge": -0.74, "hydrogen_bonds_accepted": 0, "angle_from_the_leaving_atom": 77}, {"atoms": "In2–O3", "group": "OH₂", "length_ang": 2.485, "bond_order": 0.18, "charge": -0.74, "hydrogen_bonds_accepted": 0, "angle_from_the_leaving_atom": 148}, {"atoms": "In2–O4", "group": "OH", "length_ang": 2.081, "bond_order": 0.52, "charge": -0.94, "hydrogen_bonds_accepted": 1, "angle_from_the_leaving_atom": 91}, {"atoms": "In2–Cl6", "group": "Cl", "length_ang": 2.946, "bond_order": 0.3, "charge": -0.7, "hydrogen_bonds_accepted": 2, "angle_from_the_leaving_atom": 144}, {"atoms": "In2–O7", "group": "OH₂", "length_ang": 2.394, "bond_order": 0.22, "charge": -0.75, "hydrogen_bonds_accepted": 0, "angle_from_the_leaving_atom": 76}, {"atoms": "In2–O9", "group": "OH", "length_ang": 2.059, "bond_order": 0.58, "charge": -0.99, "hydrogen_bonds_accepted": 0, "angle_from_the_leaving_atom": 96}], "other_imaginary_modes_counted_as_real_per_cm": ["31i"]}, {"point": "intermediate 1", "what": "an intermediate with the bond whole, and a new group other than water on the metal", "molecules": "InH₉NO₄Cl + 2 H₂O", "free_energy_at_25_C_kJ_per_mol": {"ωB97M-V": -83.4, "PBE0-D3(BJ)": -71.2, "r²SCAN-D4": -84.2, "LC-ωPBE-D3(BJ)": -74.3, "ωB97M-V in C-PCM": -106.2}, "energy_without_thermal_terms_by_ωB97M-V_kJ_per_mol": -147.0, "centre": "In2", "centre's_charge": 1.45, "centre's_neighbours": [{"atoms": "In2–N5", "group": "NH₃, which leaves", "length_ang": 2.286, "bond_order": 0.32, "charge": -0.81, "hydrogen_bonds_accepted": 0}, {"atoms": "In2–O1", "group": "OH", "length_ang": 2.118, "bond_order": 0.47, "charge": -0.95, "hydrogen_bonds_accepted": 1, "angle_from_the_leaving_atom": 94}, {"atoms": "In2–O3", "group": "OH₂", "length_ang": 2.347, "bond_order": 0.23, "charge": -0.75, "hydrogen_bonds_accepted": 0, "angle_from_the_leaving_atom": 86}, {"atoms": "In2–O4", "group": "OH", "length_ang": 2.118, "bond_order": 0.48, "charge": -0.95, "hydrogen_bonds_accepted": 1, "angle_from_the_leaving_atom": 91}, {"atoms": "In2–Cl6", "group": "Cl", "length_ang": 2.51, "bond_order": 0.61, "charge": -0.6, "hydrogen_bonds_accepted": 0, "angle_from_the_leaving_atom": 96}, {"atoms": "In2–O8", "group": "OH₂", "length_ang": 2.352, "bond_order": 0.24, "charge": -0.74, "hydrogen_bonds_accepted": 0, "angle_from_the_leaving_atom": 170}], "imaginary_modes_counted_as_real_per_cm": ["22i"]}, {"point": "saddle 2", "what": "Between the two ends of its descents, In2–N5 breaks.", "unstable_mode_per_cm": "111i", "that_mode_mostly_changes": ["In2–N5"], "free_energy_at_25_C_kJ_per_mol": {"ωB97M-V": -33.4, "PBE0-D3(BJ)": -23.4, "r²SCAN-D4": -32.5, "LC-ωPBE-D3(BJ)": -23.4, "ωB97M-V in C-PCM": -53.8}, "energy_without_thermal_terms_by_ωB97M-V_kJ_per_mol": -98.2, "centre": "In2", "centre's_charge": 1.44, "centre's_neighbours": [{"atoms": "In2–N5", "group": "NH₃, which leaves", "length_ang": 3.154, "bond_order": 0.08, "charge": -0.84, "hydrogen_bonds_accepted": 1}, {"atoms": "In2–O1", "group": "OH₂", "length_ang": 2.33, "bond_order": 0.25, "charge": -0.74, "hydrogen_bonds_accepted": 0, "angle_from_the_leaving_atom": 89}, {"atoms": "In2–O3", "group": "OH", "length_ang": 2.071, "bond_order": 0.53, "charge": -0.96, "hydrogen_bonds_accepted": 1, "angle_from_the_leaving_atom": 64}, {"atoms": "In2–O4", "group": "OH", "length_ang": 2.071, "bond_order": 0.54, "charge": -0.94, "hydrogen_bonds_accepted": 1, "angle_from_the_leaving_atom": 77}, {"atoms": "In2–Cl6", "group": "Cl", "length_ang": 2.433, "bond_order": 0.7, "charge": -0.54, "hydrogen_bonds_accepted": 0, "angle_from_the_leaving_atom": 171}, {"atoms": "In2–O8", "group": "OH₂", "length_ang": 2.314, "bond_order": 0.26, "charge": -0.74, "hydrogen_bonds_accepted": 0, "angle_from_the_leaving_atom": 81}]}, {"point": "the products' complex", "molecules": "InH₅O₄Cl⁻ + NH₄⁺ + 2 H₂O", "free_energy_at_25_C_kJ_per_mol": {"ωB97M-V": -57.6, "PBE0-D3(BJ)": -52.9, "r²SCAN-D4": -61.8, "LC-ωPBE-D3(BJ)": -51.0, "ωB97M-V in C-PCM": -82.4}, "energy_without_thermal_terms_by_ωB97M-V_kJ_per_mol": -127.7, "centre": "In2", "centre's_charge": 1.46, "centre's_neighbours": [{"atoms": "In2–N5", "group": "NH₄, which leaves", "length_ang": 3.89, "bond_order": 0, "charge": -0.62, "hydrogen_bonds_accepted": 0}, {"atoms": "In2–O1", "group": "OH₂", "length_ang": 2.351, "bond_order": 0.24, "charge": -0.76, "hydrogen_bonds_accepted": 0}, {"atoms": "In2–O3", "group": "OH", "length_ang": 2.094, "bond_order": 0.49, "charge": -0.95, "hydrogen_bonds_accepted": 1}, {"atoms": "In2–O4", "group": "OH", "length_ang": 2.099, "bond_order": 0.49, "charge": -0.95, "hydrogen_bonds_accepted": 1}, {"atoms": "In2–Cl6", "group": "Cl", "length_ang": 2.523, "bond_order": 0.6, "charge": -0.6, "hydrogen_bonds_accepted": 0}, {"atoms": "In2–O7", "group": "OH", "length_ang": 2.09, "bond_order": 0.51, "charge": -0.95, "hydrogen_bonds_accepted": 1}]}], "barrier": {"at_25_C_kJ_per_mol": {"ωB97M-V": 49.9, "PBE0-D3(BJ)": 47.8, "r²SCAN-D4": 51.7, "LC-ωPBE-D3(BJ)": 50.9, "ωB97M-V in C-PCM": 52.4}, "range_over_the_methods_kJ_per_mol": 4.6, "that_range_as_percent_of_ωB97M-V's_barrier": 9, "by_ωB97M-V_it_runs": "from intermediate 1 to saddle 2", "its_parts_by_ωB97M-V_kJ_per_mol": {"energy_in_a_vacuum": 40.5, "the_continuum": 8.4, "zero_point_energy": -1.7, "thermal_enthalpy": -1.1, "minus_T_times_entropy": 3.9}, "the_same_rise_by_the_structures'_B3LYP-D4_kJ_per_mol": 49.9}, "rates": [{"celsius": 25, "barrier_by_ωB97M-V_kJ_per_mol": 49.9, "log10_of_the_rate_per_second_with_1_mol_per_L_of_etchant_with_its_parts_together": {"ωB97M-V": 4.0, "PBE0-D3(BJ)": 4.4, "r²SCAN-D4": 3.7, "LC-ωPBE-D3(BJ)": 3.9, "ωB97M-V in C-PCM": 3.6}}, {"celsius": 80, "barrier_by_ωB97M-V_kJ_per_mol": 50.7, "log10_of_the_rate_per_second_with_1_mol_per_L_of_etchant_with_its_parts_together": {"ωB97M-V": 5.4, "PBE0-D3(BJ)": 5.7, "r²SCAN-D4": 5.1, "LC-ωPBE-D3(BJ)": 5.2, "ωB97M-V in C-PCM": 5.0}}], "net_reaction": {"about": "That bond's reaction with the neutral reagent, between separate molecules in the continuum with no explicit water, each at 1 mol/L but for water, which is pure. The form of [NH2][In]([OH])([OH])<-[OH2] that is used has NH₃(In) and OH(In) in place of the named form's NH₂(In) and OH₂(In), since none was found that is clearly lower by ωB97M-V. Against eight measured equilibria, ωB97M-V's net reactions are 28 kJ/mol (109%) too favourable for the four in which HF replaces a borate's OH, and 6 (47%) off on average for the rest.", "smiles": "Cl + [NH2][In]([OH])([OH])<-[OH2] >> N + [OH][In]([OH])(<-[OH2])[Cl]", "free_energy_at_25_C_kJ_per_mol": {"ωB97M-V": -55.4, "PBE0-D3(BJ)": -56.3, "r²SCAN-D4": -55.3, "LC-ωPBE-D3(BJ)": -48.6, "CCSD(T)": -53.9, "ωB97M-V in C-PCM": -53.3}, "energy_without_thermal_terms_by_ωB97M-V_kJ_per_mol": -58.9}, "other_saddles_or_held_points": {"about": "These are the structures' own B3LYP-D4 energies, with no thermal terms, above the reactants' complex. None is on the paths above.", "list": [{"between": ["the reactants' complex", "the products' complex"], "is_a_saddle": true, "energy_kJ_per_mol": 60.0, "changing_bonds_ang": ["In–N 2.87", "In–Cl 2.58"]}]}, "starts_in_the_search": 11066, "series": ["In(OH)₂(H₂O) bound to an element of group V, in which what changes is the group that leaves", "M(OH)₂(H₂O)–NH₂, in which what changes is the element M", "In(OH)₂(H₂O)–NH₂ with each etchant"], "structures_ang": {"the separate cluster": ["N 0.148 1.613 0.487", "In 0.046 -0.521 -0.181", "O 1.278 -0.662 -1.828", "O 0.830 -1.400 1.512", "O -1.914 -0.905 -0.695", "H 1.111 1.894 0.700", "H -0.203 2.255 -0.230", "H 0.738 -0.627 -2.633", "H 0.808 -2.365 1.423", "H -0.407 1.770 1.335", "H -2.436 -1.052 0.109"], "the reactants' complex": ["O 0.231 0.396 -1.779", "In -0.126 0.506 0.488", "O -2.334 0.167 -0.222", "O -0.436 2.564 0.536", "N -0.922 0.132 2.564", "Cl -1.741 -1.993 -2.471", "O 2.794 -0.380 -1.568", "O 1.923 0.165 0.863", "O -0.259 -1.814 0.280", "H 1.178 0.108 -1.898", "H -2.368 -0.475 -0.973", "H -0.089 2.963 -0.276", "H -2.706 0.994 -0.572", "H -0.948 0.990 3.122", "H -1.873 -0.246 2.544", "H -0.339 -0.541 3.070", "H 3.461 0.258 -1.862", "H -0.322 -0.317 -2.179", "H 0.628 -2.210 0.263", "H 2.318 0.959 1.254", "H -0.680 -2.070 -0.580", "H 2.609 -0.157 -0.604"], "saddle 1": ["O 1.339 -1.988 1.479", "In -0.069 -0.562 0.039", "O -0.375 -0.295 -2.412", "O 1.505 0.787 -0.134", "N -0.536 0.197 2.152", "Cl 1.599 -2.423 -1.520", "O -1.707 1.149 -0.307", "O 0.194 3.027 -0.688", "O -1.540 -2.003 -0.011", "H 0.805 -2.611 1.999", "H 0.309 -0.947 -2.668", "H 2.101 0.498 -0.842", "H 0.802 2.256 -0.480", "H -1.376 -0.250 2.529", "H 0.227 0.004 2.806", "H -0.704 1.206 2.166", "H -1.166 1.969 -0.463", "H 1.725 -2.523 0.756", "H -0.031 0.565 -2.706", "H 0.335 3.671 0.021", "H -1.243 -2.729 -0.580", "H -2.193 1.001 -1.134"], "intermediate 1": ["O 1.643 -1.312 -0.603", "In 0.418 -0.241 0.752", "O 0.086 1.097 -1.147", "O -1.041 1.000 1.655", "N 2.075 1.231 1.313", "Cl 0.766 -1.780 2.704", "O -0.110 -2.253 -2.316", "O -1.398 -1.476 -0.091", "O -2.319 2.014 -0.388", "H 2.115 -2.011 -0.126", "H -0.814 1.516 -1.067", "H -1.939 1.674 0.484", "H -1.569 0.487 2.284", "H 1.920 1.645 2.236", "H 2.994 0.780 1.332", "H 0.062 0.559 -1.955", "H -0.005 -3.206 -2.455", "H 0.661 -1.973 -1.729", "H -1.113 -1.836 -0.975", "H -2.152 -0.890 -0.269", "H 2.132 2.002 0.641", "H -2.411 2.973 -0.280"], "saddle 2": ["O 1.027 -2.124 -0.675", "In 0.953 -0.020 0.322", "O 0.710 0.800 -1.565", "O -0.144 -0.860 1.865", "N -2.025 0.306 -0.665", "Cl 3.315 0.057 0.900", "O -1.630 1.155 2.714", "O 0.476 2.023 1.298", "O 1.500 -1.185 -3.141", "H 1.665 -2.743 -0.286", "H -0.270 0.804 -1.593", "H 2.427 -1.057 -3.392", "H -0.513 -1.710 1.581", "H -2.646 0.664 -1.394", "H -2.258 -0.683 -0.547", "H 1.235 -0.346 -2.656", "H -1.560 1.245 3.677", "H -1.184 0.286 2.490", "H 0.254 2.692 0.630", "H -0.341 1.906 1.858", "H -2.294 0.774 0.203", "H 1.304 -1.983 -1.622"], "the products' complex": ["O 0.626 0.735 -0.868", "In -0.509 -1.276 -0.427", "O -2.159 0.007 -0.287", "O 0.757 -1.384 1.243", "N -1.570 1.942 1.485", "Cl -1.748 -3.423 0.041", "O 0.215 -1.810 -2.314", "O 2.430 -0.395 -2.586", "O 1.126 1.133 1.830", "H 1.400 0.520 -1.444", "H -2.952 -0.499 -0.054", "H 1.052 0.130 1.767", "H 0.405 -2.017 1.886", "H -2.162 1.907 2.322", "H -0.577 1.778 1.752", "H -1.661 2.867 1.055", "H 2.464 0.000 -3.470", "H 0.166 -2.770 -2.435", "H 1.655 -1.030 -2.605", "H 0.986 1.074 -0.018", "H 1.924 1.332 2.339", "H -1.867 1.180 0.790"]}, "run_times": ["search by a learned potential (OrbMol-v2) plus a model of solvation, 9 runs (11 to 22 atoms): 42 to 1,256 s each on 16 vCPUs (AMD EPYC, Intel Xeon).", "convergence of saddles, with the descents to their ends, by B3LYP-D4 in C-PCM water, in PySCF, 5 runs (22 atoms): 256 to 666 s each on 8 vCPUs (AMD EPYC, Intel Xeon).", "relaxation of the lowest candidates by B3LYP-D4 in C-PCM water, in PySCF, 6 runs (22 atoms): 46 to 396 s each on 8 vCPUs (AMD EPYC, Intel Xeon).", "vibrations by B3LYP-D4 in C-PCM water, in PySCF, 9 runs (22 atoms): 411 to 933 s each on 16 vCPUs (AMD EPYC, Intel Xeon).", "def2-TZVPD single points in PySCF, in four functionals in SMD water, and in ωB97M-V also in C-PCM and a vacuum, 16 runs (2 to 22 atoms): 9 to 724 s each on 4 vCPUs (AMD EPYC, Intel Xeon).", "relaxation of the lowest candidates by B3LYP-D4 in C-PCM water, in PySCF, 5 runs (2 to 11 atoms): 16 to 324 s each on 4 vCPUs (AMD EPYC, Intel Xeon).", "vibrations by B3LYP-D4 in C-PCM water, in PySCF, 5 runs (2 to 11 atoms): 7 to 174 s each on 4 vCPUs (AMD EPYC).", "search by a learned potential (OrbMol-v2) plus a model of solvation, 3 runs (2 to 9 atoms): 9 to 236 s each on 4 vCPUs (AMD EPYC)."]}